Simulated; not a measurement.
{"formula": "Sc3Mg2In", "space_group": "P-3m1", "property": "surface energy and work function", "of": {"face": "(0 0 0 1)", "terminations": ["Sc, with In at 1.02 Å beneath it as cut", "Mg, with Sc at 0.96 Å beneath it as cut"]}, "method": {"name": "r²SCAN on a slab", "program": "dft", "known_error": "In our r²SCAN tests on four faces of Fe and Ni, work functions were 0.25 to 1.0 eV too low, and Fe's mean surface energy matched measurement; other magnets' are untested."}, "notes": ["The slab was started in the crystal's magnetic order, and no other was tried at the face.", "The surface stress is rough: in our test on one face of a metal, it went from 0.8 to 1.9 N/m with the mesh and the thickness.", "The cut breaks 22.7 Sc–Mg (3.03 to 3.15 Å), 13.6 Mg–In (3.58 to 3.65 Å), 13.6 Sc–Sc (3.55 to 3.61 Å) and 4.5 Sc–In (3.09 Å) bonds per nm², for the two new faces together.", "The slab's two sides differ, so its energy and stress are their means, and any pair of numbers is in the order of the terminations.", "The slab is bare and stoichiometric. A learned potential (PET-OMat) chose its cut and starting positions, from which r²SCAN relaxed it, with its middle held. A reconstruction may have been missed, and no other thickness was tried."], "caution": "Some of these results are doubtful; see the notes after them.", "structure": {"cell": {"a": 5.041, "c": 6.185}, "sites": [["Sc", "1a", 0, 0, 0], ["Sc", "2d", "1/3", "2/3", 0.3343], ["Mg", "2d", "1/3", "2/3", 0.8443], ["In", "1b", 0, 0, 0.5]], "relaxed_in": "r²SCAN", "starting_structure": "a guess, made by putting other elements into another crystal's structure, and relaxing or resizing it with learned potentials", "slab": {"atoms": 24, "thickness_A": 12.4, "surface_cell": {"a": 5.01, "b": 8.78, "gamma": 90.0}}}, "values": {"mean_surface_energy_J_per_m2": 1.28, "work_function_eV": [2.73, 3.62], "mean_tensile_surface_stress_averaged_over_directions_N_per_m": 0.5, "outer_atoms_move_out_from_slab_middle_A": [{"Sc": -0.18}, {"Mg": -0.01}]}, "ground_state": {"method": "r²SCAN", "program": "dft", "energy_above_hull_meV_per_atom": 6, "magnetic_order": "antiferromagnetic", "kind_of_order_is_decided_in_this_method": false}, "notes_on_the_results": {"notes": ["Those differ slightly, which adds to the error of any difference between the runs, and can by itself fail a check.", "Another cut of this face gives 1.36 J/m², as the mean of its two sides.", "The remaining notes are on the crystal's structure and ground state.", "Learned potentials relaxed some other structures of this formula and put them higher, and DFT didn't calculate them, so one may still be lower.", "The magnetic order is undecided, since the lowest states are too close to rank with confidence. DFT often gives a metal weak moments that the real one lacks, so this one's may not be real.", "In its magnetic order, a distortion strains the crystal by up to 1.1%, which is averaged out in the structure that is given."]}, "run_times": {"this_property": ["The learned potential PET-OMat, first guess at the structure, which DFT may not use (12 atoms): 8 s on 4 vCPUs (Intel Xeon).", "The learned potential PET-OMat, screening and relaxations of candidate slabs, 4 runs (at most 96 atoms): from 28 s (1 face) to 2.4 min (14 faces) on 16 vCPUs, summing to 4.2 min.", "r²SCAN relaxation in a fixed cell, 3 runs (spin-polarised, cell with vacuum): from 72 s (24 atoms, 40 k-points, 5 steps) to 2.2 min (60 atoms, 16 k-points, 4 steps) on 16 vCPUs (AMD EPYC), summing to 4.8 min.", "r²SCAN single point, 7 runs (spin-polarised): from 50 s (12 atoms, 847 k-points) to 6.8 min (24 atoms, 77 k-points, cell with vacuum) on 16 vCPUs (AMD EPYC), summing to 17 min.", "r²SCAN relaxation in a fixed cell, with its SCF unconverged (24 atoms, 40 k-points, spin-polarised, cell with vacuum): 9.2 min on 16 vCPUs (AMD EPYC).", "r²SCAN relaxation in a fixed cell (24 atoms, 40 k-points, spin-polarised, cell with vacuum, 5 steps): 43 min on 32 vCPUs (Intel Xeon).", "Together these used 32 vCPU-hours.", "These runs were for 4 cuts of its faces together."]}}